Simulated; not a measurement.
{"formula": "Ag2Cr2TiS6", "space_group": "P-31m", "property": "Bader charges", "method": {"name": "r²SCAN, with Bader's analysis of the density", "program": "our DFT code", "known_error": "In our tests on over 100 crystals, our DFT code's and VASP's mean charges of an element differed by 0.01 e in the median, and by about 0.3 e at most, in perchlorates, where our DFT code's match a calculation with all the electrons."}, "notes": ["A Bader charge is not an oxidation state: in a salt it's usually smaller, and in an alloy it also counts how the atoms share the space.", "Our own script averages the atoms' charges, and gives any maximum of the density on a bond between two like atoms of a non-metal or metalloid to those atoms.", "The remaining notes are on the crystal's structure and ground state.", "r²SCAN can choose the wrong magnetic order, or give one to a crystal that really has none."], "caution": "The crystal's structure or ground state is in some doubt; see the notes after the results.", "values": {"mean_charges_e": {"Ag": 0.55, "Cr": 1.39, "Ti": 1.88, "S": -0.96}, "mean_basin_volumes_Å3": {"Ag": 18.2, "Cr": 9.5, "Ti": 8.8, "S": 23.1}}, "structure": {"cell": {"a": 6.037, "c": 6.423}, "sites": [["Ag", "2c", "1/3", "2/3", 0], ["Cr", "2d", "1/3", "2/3", 0.5], ["Ti", "1b", 0, 0, 0.5], ["S", "6k", 0.3338, 0, 0.2886]], "relaxed_in": "r²SCAN", "starting_structure": "a calculated one from the Alexandria database"}, "ground_state": {"method": "r²SCAN", "program": "our DFT code", "energy_above_hull_meV_per_atom": 24, "magnetic_order": "antiferromagnetic"}, "notes_on_the_results": {"notes": ["The remaining notes are on the crystal's structure and ground state.", "The crystal's relaxation began in space group C2/m with 11 atoms in the primitive cell, and ended within 0.03 Å of the higher symmetry of space group P-31m.", "Without a U, the gap in r²SCAN of a compound with moments on an open d shell can be several times too narrow."]}, "run_times": {"this_property": ["Our DFT code, r²SCAN single point with Bader charges (22 atoms, 96 k-points, spin-polarised): 36 s on 16 vCPUs (AMD EPYC)."]}}